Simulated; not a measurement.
{"material": "amorphous Al₆₁Zr₃₉ oxide", "family": "amorphous high-κ oxides", "design": {"base": "Al", "second": "Zr", "second_percent": 39, "third": null, "third_percent": 0, "fourth": null, "fourth_percent": 0, "nitrogen": 0}, "nominal_atomic_percent": {"Al": 22.63, "O": 62.89, "Zr": 14.47}, "method": "One cell of this glass, which learned potentials quenched from the melt and DFT then relaxed. One cell's values scatter about the glass's. Springs kept the hot anions from pairing. So fast a quench leaves more disorder than a real glass has, and the composition may really crystallise or unmix. VASP then calculated the cells in r²SCAN+rVV10 at one k-point, without spin. A cell counts as relaxed if no force is over 0.15 eV/Å. A learned potential proposes how the ions follow a strain or a field, and directions in which it slides are pinned. That can leave one cell's modulus a fifth too high. The moduli are Voigt's averages, an upper bound. Neighbours are counted within 1.32 times the cation's usual distance to its three nearest anions, and their means are over the cations. The mean bond length averages each kind of bond's median. The formation energy is from the elements' crystals and molecules, whose runs had their own cutoff and k-meshes, with no correction. The electrons' responses are plain r²SCAN's. The spectrum is of independent electrons on a finer mesh, with the empty bands raised by HSE06's shift. Tauc's line is fitted where α is 30,000 to 200,000 per cm, and no gap is given where it ends well below the cells' lowest transitions. The index is at 633 nm, from ε∞ in a finite field, with that spectrum's dispersion.", "check_against_measurements": {"summary": "Against measurements on dense films and bulk glasses of oxides and oxynitrides, this method's mean error, and its root-mean-square error in a change, were: density 1% low and 5% (45 cases); Young's modulus 18% low and 21% (29 cases); index 1% high and 3% (34 cases); dielectric constant κ 3% low and 37% (76 cases); Tauc gap 13% low and 23% (31 cases, and 1 with no value). Over amorphous materials of all sorts, they were 1% high and 2% for 50 bond lengths, and 1% high and 13% for 53 coordination numbers. No formation energy or thermal conductivity was compared.", "properties": {"density": {"bar": "met", "least_change_taken_as_resolved": "12%"}, "Young's modulus": {"bar": "missed, with an error in a change of 21% (23% among films), against a bar of 11% and 64% for predicting no change", "least_change_taken_as_resolved": "26%"}, "refractive index": {"bar": "missed, with an error in a change of 4.1% among films, against a bar of 3.5% and 19% for predicting no change", "least_change_taken_as_resolved": "7%"}, "dielectric constant κ": {"bar": "missed, with an error in a change of 37% (45% among films), against a bar of 15% and 90% for predicting no change", "least_change_taken_as_resolved": "57%"}, "Tauc gap": {"bar": "missed, with an error in a change of 23%, against a bar of 9% and 39% for predicting no change", "least_change_taken_as_resolved": "26%"}, "mean bond length": {"bar": "missed, with an error in a change of 2.7% among films, against a bar of 2% and 22% for predicting no change", "least_change_taken_as_resolved": "4%"}, "mean coordination number": {"bar": "missed, with an error in a change of 13% (15% among films), against a bar of 10% and 69% for predicting no change", "least_change_taken_as_resolved": "17%"}}}, "known_limit": "In the comparison with measurements, five of nine films with much La or Zr had a calculated κ of 1.6 to 1.8 times the measured one, though two of LaLuO₃ had a third too little. So a rise in κ that comes from adding either may not be real.", "atoms_in_the_cell": {"Al": 22, "O": 61, "Zr": 14}, "density_g_per_cm3": 4.205, "youngs_modulus_gpa": 130.868, "mean_coordination": 5.333, "mean_bond_length_angstrom": 1.952, "formation_energy_ev_per_atom": -3.401, "bulk_modulus_gpa": 91.147, "shear_modulus_gpa": 51.903, "failures": [], "structure_from_the_learned_potential": {"cubic_cell_side_angstrom": 10.409, "positions_angstrom": {"Al": [[6.652, 1.343, 8.656], [9.338, 3.167, 2.081], [6.716, 9.808, 3.418], [6.317, 5.537, 6.909], [4.809, 0.35, 7.027], [8.339, 0.361, 6.785], [5.651, 7.508, 2.321], [3.166, 2.071, 4.504], [1.74, 0.702, 2.16], [5.945, 6.643, 9.79], [6.479, 8.644, 7.774], [0.41, 2.377, 4.784], [4.823, 4.029, 2.516], [7.068, 2.411, 0.75], [8.105, 4.464, 9.136], [3.172, 4.693, 0.008], [9.839, 10.316, 4.054], [5.83, 9.708, 0.013], [5.961, 2.102, 5.132], [7.375, 5.502, 1.766], [4.881, 0.909, 2.106], [4.965, 3.566, 8.824]], "O": [[4.367, 1.429, 5.658], [9.728, 9.767, 10.117], [3.42, 3.091, 9.721], [8.301, 5.494, 3.308], [1.894, 5.258, 9.35], [6.698, 1.062, 6.55], [0.187, 8.817, 4.558], [1.877, 9.377, 2.229], [4.057, 0.042, 0.427], [1.09, 1.712, 8.427], [9.999, 7.797, 1.927], [6.774, 3.177, 9.381], [4.036, 8.024, 3.019], [7.762, 3.811, 1.571], [2.539, 3.756, 6.944], [6.333, 8.163, 3.962], [0.368, 6.237, 3.861], [9.646, 0.667, 5.649], [9.606, 3.56, 9.244], [2.719, 8.847, 5.204], [2.935, 6.124, 4.358], [7.403, 5.686, 10.294], [8.45, 1.118, 8.362], [7.004, 8.413, 9.787], [1.898, 3.411, 4.194], [1.749, 1.285, 5.36], [4.987, 7.662, 0.556], [3.418, 6.66, 6.854], [3.089, 10.39, 7.633], [6.108, 6.926, 8.006], [8.103, 9.008, 7.103], [2.112, 6.716, 1.746], [7.46, 7.365, 1.828], [0.345, 4.013, 1.576], [5.67, 5.586, 2.312], [4.758, 5.216, 9.761], [6.675, 0.877, 10.402], [10.179, 3.395, 6.173], [7.058, 3.481, 5.243], [5.891, 9.739, 1.866], [5.529, 5.999, 5.413], [8.871, 1.794, 1.056], [5.32, 9.082, 6.366], [3.292, 1.237, 2.893], [6.059, 0.987, 3.708], [3.266, 4.337, 1.731], [0.468, 5.813, 7.171], [4.522, 3.428, 4.204], [0.654, 8.455, 7.356], [2.445, 8.256, 9.52], [5.463, 2.566, 1.632], [5.16, 4.28, 7.239], [7.962, 5.08, 7.448], [1.486, 1.155, 0.486], [8.587, 6.639, 5.52], [0.388, 1.1, 3.213], [4.888, 1.803, 8.318], [8.412, 9.644, 3.413], [9.492, 3.148, 3.824], [5.712, 10.025, 8.552], [9.507, 6.926, 9.196]], "Zr": [[9.404, 7.264, 7.248], [3.663, 4.814, 5.758], [8.661, 4.517, 5.156], [8.911, 8.082, 0.256], [3.033, 8.307, 0.945], [1.59, 9.978, 6.352], [1.734, 7.789, 3.617], [4.552, 7.74, 5.079], [1.976, 6.902, 8.147], [2.928, 1.192, 9.362], [1.535, 4.901, 2.793], [8.896, 7.424, 3.542], [9.953, 1.277, 9.829], [0.775, 3.848, 7.885]]}}, "structure_relaxed_by_dft": {"cubic_cell_side_angstrom": 10.398, "positions_angstrom": {"Al": [[6.642, 1.34, 8.651], [9.343, 3.162, 2.071], [6.701, 9.803, 3.418], [6.316, 5.526, 6.888], [4.805, 0.351, 7.017], [8.32, 0.367, 6.766], [5.646, 7.499, 2.313], [3.162, 2.065, 4.498], [1.737, 0.705, 2.156], [5.944, 6.631, 9.773], [6.468, 8.633, 7.76], [0.415, 2.372, 4.78], [4.817, 4.027, 2.516], [7.062, 2.407, 0.754], [8.099, 4.454, 9.134], [3.165, 4.692, 0.011], [9.824, 10.313, 4.043], [5.829, 9.689, 0.009], [5.942, 2.118, 5.121], [7.369, 5.492, 1.765], [4.875, 0.908, 2.089], [4.954, 3.56, 8.817]], "O": [[4.356, 1.438, 5.659], [9.72, 9.751, 10.092], [3.411, 3.09, 9.718], [8.295, 5.49, 3.301], [1.882, 5.253, 9.347], [6.677, 1.067, 6.541], [0.174, 8.817, 4.563], [1.868, 9.371, 2.229], [4.056, 0.044, 0.431], [1.088, 1.701, 8.408], [9.998, 7.801, 1.948], [6.766, 3.173, 9.372], [4.03, 8.018, 3.005], [7.767, 3.807, 1.561], [2.546, 3.74, 6.945], [6.329, 8.152, 3.958], [0.36, 6.225, 3.869], [9.623, 0.685, 5.63], [9.594, 3.542, 9.239], [2.711, 8.829, 5.192], [2.93, 6.119, 4.347], [7.396, 5.678, 10.282], [8.435, 1.11, 8.35], [7.005, 8.395, 9.762], [1.908, 3.406, 4.195], [1.748, 1.276, 5.353], [4.988, 7.654, 0.545], [3.406, 6.643, 6.853], [3.092, 10.369, 7.626], [6.099, 6.914, 7.987], [8.089, 9.003, 7.083], [2.102, 6.711, 1.737], [7.451, 7.358, 1.826], [0.357, 4.008, 1.55], [5.663, 5.582, 2.308], [4.754, 5.207, 9.749], [6.662, 0.874, 0.001], [10.179, 3.386, 6.17], [7.06, 3.482, 5.246], [5.882, 9.716, 1.865], [5.517, 5.988, 5.4], [8.861, 1.778, 1.064], [5.306, 9.074, 6.358], [3.29, 1.234, 2.886], [6.044, 0.993, 3.7], [3.264, 4.342, 1.736], [0.456, 5.808, 7.16], [4.531, 3.42, 4.198], [0.643, 8.445, 7.349], [2.458, 8.26, 9.507], [5.458, 2.571, 1.63], [5.162, 4.267, 7.229], [7.959, 5.085, 7.451], [1.481, 1.153, 0.483], [8.574, 6.631, 5.52], [0.388, 1.108, 3.207], [4.876, 1.797, 8.316], [8.396, 9.64, 3.402], [9.505, 3.166, 3.813], [5.708, 10.012, 8.545], [9.538, 6.907, 9.214]], "Zr": [[9.379, 7.252, 7.264], [3.661, 4.81, 5.754], [8.674, 4.515, 5.155], [8.912, 8.067, 0.273], [3.038, 8.307, 0.951], [1.585, 9.962, 6.348], [1.711, 7.781, 3.611], [4.536, 7.73, 5.065], [1.964, 6.9, 8.146], [2.926, 1.186, 9.346], [1.525, 4.897, 2.798], [8.867, 7.424, 3.555], [9.947, 1.279, 9.816], [0.785, 3.837, 7.884]]}}, "run_times": ["melt and quench on the learned potential PET-MAD-S 1.6 (with VASP's single points, to correct its pressure), 6 runs (97 atoms): 4,311 to 9,813 s each on 4 vCPUs (AMD EPYC).", "r²SCAN+rVV10 relaxation in VASP, 6 runs (97 atoms): 340 to 536 s each on 16 vCPUs (AMD EPYC).", "r²SCAN response to a field in VASP, 4 runs (97 atoms): 771 to 1,026 s each on 16 vCPUs (AMD EPYC, Intel Xeon).", "r²SCAN+rVV10 force constants in VASP, 4 runs (97 atoms): 388 to 682 s each on 16 vCPUs (AMD EPYC).", "r²SCAN+rVV10 elastic constants in VASP, 6 runs (97 atoms): 568 to 917 s each on 16 vCPUs (AMD EPYC, Intel Xeon).", "HSE06 levels in VASP, 4 runs (97 atoms): 134 to 235 s each on 16 vCPUs (AMD EPYC, Intel Xeon).", "r²SCAN optical spectrum in VASP, 4 runs (97 atoms): 372 to 843 s each on 16 vCPUs (AMD EPYC, Intel Xeon)."]}